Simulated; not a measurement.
{"formula": "Li2PbGeS4", "space_group": "I-42m", "property": "relaxed structure and ground state", "method": {"name": "r²SCAN", "program": "ABINIT 10.8.3", "in_general": "The crystal is relaxed with density functional theory in ABINIT, a plane-wave PAW code, using r²SCAN, a meta-GGA functional, with spin. DFT starts from a learned potential's guess (PET-MAD or PET-OMat) where that lies near the starting structure, and from the starting structure too where the guess goes far. A few collinear magnetic orders are tried wherever a moment survives, and the relaxation keeps the starting symmetry unless such an order lowers it. All this is at 0 K, for perfectly ordered crystals, without zero-point energy, spin–orbit coupling, a Hubbard U or long-range dispersion forces. ABINIT's PAW files are the JTH set, which was made with PBE.", "caveats": ["Spin–orbit coupling, which is left out, may narrow this gap. In our tests on 186 insulators with lead, pooled over methods from PBE and r²SCAN to hybrids and G₀W₀, it took 0.3 eV off the gap in the median, and up to 1.4."]}, "values": {"volume_Å3_per_atom": 21.0, "density_g_per_cm3": 4.17, "formation_energy_eV_per_atom": -0.954, "band_gap_eV": 2.63, "least_direct_gap_eV": 2.69, "magnetic_order": "none"}, "structure": {"cell": {"a": 6.529, "c": 7.882}, "sites": [["Li", "4d", 0, 0.5, 0.25], ["Pb", "2a", 0, 0, 0], ["Ge", "2b", 0, 0, 0.5], ["S", "8i", 0.1971, 0.1971, 0.3387]], "relaxed_in": "r²SCAN", "starting_structure": "a measured one from the Crystallography Open Database", "before_relaxation": {"space_group": "I-42m", "cell": {"a": 6.522, "c": 7.76}, "sites": [["Li", "4d", 0, 0.5, 0.25], ["Pb", "2a", 0, 0, 0], ["Ge", "2b", 0, 0, 0.5], ["S", "8i", 0.197, 0.197, 0.3376]]}}, "measured": ["Measured at an unlisted temperature: a = 6.522 Å and c = 7.760 Å (Aitken et al., Chemistry of Materials, 2001; COD 4002652). The relaxed volume is 1.8% larger. In the measured cell, the relaxed fractional coordinates put every atom within 0.01 Å of its measured place."], "notes_on_the_results": {"notes": ["Relaxed Li₂PbGeS₄: space group I-42m, 8 atoms in the primitive cell, 21.00 Å³ per atom, 4.17 g/cm³", "Neighbours: Li has 4 S at 2.46 Å [LiS₄, with angles of 95 and 147°]. Pb has 8 S (4 at 3.07 and 4 at 3.23 Å) [PbS₈ triangular dodecahedron]. Ge has 4 S at 2.22 Å [GeS₄ tetrahedron]. S has 1 Ge at 2.22 Å, 2 Li at 2.46 Å and 2 Pb at 3.07 and 3.23 Å. The shortest Li–Pb distance is 3.81 Å, Li–Ge 3.81 Å, Li–Li 3.94 Å and Pb–Ge 3.94 Å.", "Formation energy: −0.954 eV per atom, from bcc Li (space group Im-3m), fcc Pb (space group Fm-3m), Ge (space group Fd-3m) and orthorhombic S₈ (space group Fddd).", "Magnetism: no moments survive from a start with parallel spins.", "Band gap (r²SCAN): 2.63 eV, indirect, from the zone-boundary point k = (0.5, 0, 0.5) to a point near k = (0.29, 0.29, 0.57). The least direct gap is 2.69 eV, at a point near k = (0.69, 0, 0.17). Spin–orbit coupling, which is left out, may narrow this gap. In our tests on 186 insulators with lead, pooled over methods from PBE and r²SCAN to hybrids and G₀W₀, it took 0.3 eV off the gap in the median, and up to 1.4. Here k is in the reciprocal axes of the conventional cell."]}, "run_times": {"this_calculation": ["The learned potential PET-MAD, first guess at the structure, which DFT may not use (8 atoms): 10 s on 4 vCPUs (Intel Xeon).", "ABINIT, r²SCAN single point (8 atoms, 3×3×3 k-mesh, spin-polarised, light settings): 2.5 min on 16 vCPUs (AMD EPYC).", "The learned potential PET-OMat, finite-difference Hessian to precondition DFT's relaxation, 2 runs (8 atoms): 11 s each on 4 vCPUs (AMD EPYC).", "ABINIT, r²SCAN relaxation, 2 runs (8 atoms, 3 steps): 3.0 min (3×3×3 k-mesh) and 5.0 min (5×5×5 k-mesh) on 16 vCPUs (AMD EPYC).", "ABINIT, r²SCAN single point with band energies (8 atoms, 75 k-points, bands at 125 k-points): 2.9 min on 16 vCPUs (AMD EPYC).", "Together these used 3.6 vCPU-hours."]}}